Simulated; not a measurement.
{"formula": "KBiPdCl6", "space_group": "P312", "property": "band gap", "method": {"name": "HSE06, without phonons or spin–orbit coupling", "program": "dft", "known_error": "In our one test on a magnet of a 4d or 5d metal HSE06's gap was about 2 eV wider than the measured one, and in 44 magnetic insulators of 3d metals it missed by 0.7 eV on average."}, "notes": ["Whether the gap is direct is judged in the zone of the magnetic cell, which is twice as large as the crystal's primitive cell and folds its bands.", "Excitations within a partly filled d shell can absorb light far below this gap.", "Spin–orbit coupling, which is left out, may change this gap.", "The remaining notes are on the crystal's structure and ground state.", "r²SCAN+rVV10 can choose the wrong magnetic order, or give one to a crystal that really has none."], "values": {"band_gap_eV": 2.7, "gap_type": "indirect", "least_direct_gap_eV": 2.75, "band_gap_with_spin_orbit_eV": null}, "structure": {"cell": {"a": 6.785, "c": 6.612}, "sites": [["K", "1a", 0, 0, 0], ["Bi", "1d", "1/3", "2/3", 0.5], ["Pd", "1f", "2/3", "1/3", 0.5], ["Cl", "6l", 0.377, 0.0215, 0.7257]], "relaxed_in": "r²SCAN+rVV10", "starting_structure": "a calculated one from the Alexandria database"}, "ground_state": {"method": "r²SCAN+rVV10", "program": "dft", "energy_above_hull_meV_per_atom": 64, "band_gap_eV": 1.5, "band_gap_with_spin_orbit_eV": 1.47, "magnetic_order": "antiferromagnetic"}, "notes_on_the_results": {"notes": ["HSE06 with spin–orbit coupling isn't set up here for magnets. The change that the coupling makes in r²SCAN+rVV10 would leave a gap of 2.67 eV, but what it does to this partly filled shell there needn't hold in HSE06."]}, "run_times": {"this_property": ["HSE06 single point with band energies (18 atoms, 18 k-points, bands at 9 k-points, spin-polarised): 3.4 min on 32 vCPUs (Intel Xeon)."]}}